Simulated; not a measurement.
{"formula": "RbInH4", "space_group": "I4_1/a", "property": "electric field gradients and quadrupole couplings", "method": {"name": "r²SCAN", "program": "dft", "known_error": "In our tests on 74 crystals, 83 quadrupole couplings of various elements lay typically 10% from the measured ones, and within 25% four times in five, though small ones can be far off."}, "notes": ["The gradients are for atoms at rest. Vzz is the tensor's principal value of largest size. A coupling is the size of eQVzz/h, for the isotope's tabulated quadrupole moment Q (Stone, IAEA, INDC(NDS)-0833, 2021).", "Spin–orbit coupling is left out, which can move the gradients at and beside In. In our tests it moved some heavy elements' by next to nothing, and Bi's in Bi₂Se₃ by over half.", "Our tests had no ²H.", "The remaining notes are on the crystal's structure and ground state.", "The gap in r²SCAN is typically 20 to 30% too narrow, by our tests."], "values": {"sites": {"Rb": {"Vzz_1e21_V_per_m2": -0.92, "asymmetry": 0.0, "isotope": "87Rb", "quadrupole_coupling_size_MHz": 2.98, "highest_NQR_line_MHz": 1.49}, "In": {"Vzz_1e21_V_per_m2": 2.46, "asymmetry": 0.0, "Vzz_axis": "along c", "isotope": "115In", "quadrupole_coupling_size_MHz": 45.9, "highest_NQR_line_MHz": 7.64}, "H": {"Vzz_1e21_V_per_m2": 0.82, "asymmetry": 0.08, "isotope": "2H", "quadrupole_coupling_size_MHz": 0.057, "highest_NQR_line_MHz": 0.044}}}, "structure": {"origin_choice": 2, "cell": {"a": 5.656, "c": 13.952}, "sites": [["Rb", "4a", 0, 0.25, 0.125], ["In", "4b", 0, 0.25, 0.625], ["H", "16f", 0.0636, -0.0014, 0.6959]], "relaxed_in": "r²SCAN", "starting_structure": "a calculated one, made by putting other elements into a structure from the Materials Project or the Crystallography Open Database and relaxing it with the learned potential PET-OMat"}, "ground_state": {"method": "r²SCAN", "program": "dft", "energy_above_hull_meV_per_atom": 33, "magnetic_order": "none"}, "notes_on_the_results": {"notes": ["By Löwdin's projections, In's p orbital along the axis of Vzz holds 0.64 electrons, and the two across it 0.68 each on average. These counts move charge from anions to cations, so they compare only between sites with like neighbours, and to about 0.03 electron. In our tests an imbalance of under 0.2 electron followed the gradient poorly."]}, "run_times": {"this_property": ["r²SCAN single point with electric field gradients (12 atoms, 200 k-points): 11 s on 4 vCPUs (Intel Xeon).", "r²SCAN single point (12 atoms, 200 k-points): 15 s on 4 vCPUs (Intel Xeon).", "Together these used 1.7 vCPU-minutes."]}}